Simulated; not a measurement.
{"formula": "Na2RhO2F", "space_group": "P-3m1", "property": "relaxed structure and formation energy", "method": {"name": "r²SCAN", "program": "dft", "known_error": "On oxides and halides in our tests, it missed measured formation enthalpies by 0.07 eV per atom and volumes by 1% on average. Its competing phases and elements may have used any of our builds. Put on one zero, their energies agreed within 0.13 meV per atom in nine of ten, but about one magnetic run in fifty ended in another state."}, "notes": ["The hull is built from a list of measured and predicted phases of these elements, in the same method. Most of those were relaxed by a learned potential and then loosely by DFT, which in a few left the potential's cell as it was.", "In our tests the cohesive energies of 22 transition metals missed by 0.4 eV per atom on average, and a compound carries its elements' errors in proportion.", "A label such as Na1 counts that element's sites, in the structure's order.", "The formation energy is relative to bcc Na, fcc Rh, O₂ molecules and F₂ molecules.", "Our list of phases has no other structure of this formula, so none was compared.", "In our tests on compounds of Rh, Ir, Pd, Pt or Au with oxygen or a halogen, the gap in r²SCAN was typically 30 to 50% narrower than HSE06's, which may itself be too wide."], "structure": {"cell": {"a": 3.137, "c": 15.595}, "sites": [["Na", "1a", 0, 0, 0], ["Na", "1b", 0, 0, 0.5], ["Na", "2d", "1/3", "2/3", 0.1745], ["Rh", "2d", "1/3", "2/3", 0.6627], ["O", "2c", 0, 0, 0.2722], ["O", "2d", "1/3", "2/3", 0.4023], ["F", "2d", "1/3", "2/3", 0.9128]], "relaxed_in": "r²SCAN", "before_relaxation": {"source": "a calculated one, made by putting other elements into a structure from the Materials Project or the Crystallography Open Database and relaxing it with the learned potential PET-OMat", "space_group": "C2/m", "cell": {"a": 5.497, "b": 3.191, "c": 15.851, "beta": 90.48}, "sites": [["Na", "2a", 0, 0, 0], ["Na", "2c", 0, 0, 0.5], ["Na", "4i", 0.3324, 0, 0.1756], ["Rh", "4i", 0.333, 0, 0.6616], ["O", "4i", 0.0005, 0, 0.7248], ["O", "4i", 0.3345, 0, 0.4017], ["F", "4i", 0.3337, 0, 0.9125]]}}, "values": {"formation_energy_eV_per_atom": -1.88, "energy_above_hull_meV_per_atom": 4, "cohesive_energy_eV_per_atom": 4.24, "band_gap_eV": 1.82, "gap_is_direct": false, "least_direct_gap_eV": 1.98, "density_g_per_cm3": 5.0, "volume_Å3_per_atom": 11.07, "magnetic_order": "none", "dimensions_of_bonding": 3, "is_polar": false, "nearest_neighbours_Å": {"Rh–O": 2.08, "Na–F": 2.27, "Na–O": 2.37}, "neighbours": {"Na1": "6 F at 2.27 Å [NaF₆ octahedron]", "Na2": "6 O at 2.37 Å [NaO₆ octahedron, angles 83 to 97°]", "Na3": "3 F at 2.27 Å and 3 O at 2.37 Å [NaF₃O₃ octahedron, angles 83 to 95°]", "Rh": "6 O at 2.08 Å [RhO₆ octahedron, angles 82 to 98°]", "O1 and O2": "3 Rh at 2.08 Å and 3 Na at 2.37 Å", "F": "6 Na at 2.27 Å"}, "shortest_distances_of_other_pairs_Å": {"Na–Rh": 3.12, "Na–Na": 3.14, "Rh–Rh": 3.14}, "lowest_mixture_of_other_formulas": [{"formula": "NaRhO2", "space_group": "R-3m", "share_of_atoms": 0.667, "formation_energy_eV_per_atom": -1.351, "structure_is_from": "the Materials Project"}, {"formula": "NaF", "space_group": "Fm-3m", "share_of_atoms": 0.333, "formation_energy_eV_per_atom": -2.951, "structure_is_from": "the Materials Project"}], "energy_above_that_mixture_meV_per_atom": 4}, "notes_on_the_results": {"notes": ["DFT reaches this structure both by itself and after a learned potential has taken the relaxation's first steps. No distortion of lower symmetry was looked for, except any that an order of spins or orbitals brings, so the crystal may be unstable against one.", "The crystal's relaxation began in space group C2/m with 12 atoms in the primitive cell, and ended within 0.03 Å of the higher symmetry of space group P-3m1.", "Through its 6 F, Na1 shares edges with 12 Na, and corners with 6 Na (Na–F–Na 180°). Through its 6 O, Na2 shares edges with 6 Na and 6 Rh, and corners with 6 Rh. Through its 3 O and 3 F, Na3 shares edges with 9 Na and 3 Rh, and corners with 3 Na (Na–F–Na 180°) and 3 Rh. Through its 6 O, Rh shares edges with 6 Na and 6 Rh, and corners with 6 Na.", "No moments survive from a start with parallel spins.", "The band gap is indirect, from a point near k = (0.12, 0.01, 0.11) to a point near k = (0, 0.29, 0.22). The least direct gap lies at a point near k = (0, 0.25, 0.3). Here k is in the reciprocal axes of the conventional cell."]}, "run_times": {"relaxation_and_ground_state": ["r²SCAN single point, 2 runs (12 atoms, 60 k-points, spin-polarised): 12 s each on 4 vCPUs (Intel Xeon).", "r²SCAN relaxation, 2 runs (12 atoms): 8 s (36 k-points, 5 steps) and 19 s (60 k-points, 6 steps) on 4 vCPUs (Intel Xeon).", "r²SCAN relaxation (12 atoms, 288 k-points, 2 steps): 5 s on 16 vCPUs (AMD EPYC).", "r²SCAN single point with band energies, 3 runs (12 atoms, 60 k-points): from 7 s (bands at 15 k-points) to 16 s (bands at 75 k-points) on 4 vCPUs (Intel Xeon), summing to 39 s.", "Together these used 7.3 vCPU-minutes."]}}